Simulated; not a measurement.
{"formula": "AgPd2Te2", "space_group": "C2/m", "property": "electric field gradients and quadrupole couplings", "method": {"name": "r²SCAN", "program": "our DFT code", "known_error": "In our tests on 74 crystals, 83 quadrupole couplings of various elements lay typically 10% from the measured ones, and within 25% four times in five, though small ones can be far off."}, "notes": ["The gradients are for atoms at rest. Vzz is the tensor's principal value of largest size. A coupling is the size of eQVzz/h, for the isotope's tabulated quadrupole moment Q (Stone, IAEA, INDC(NDS)-0833, 2021).", "Spin–orbit coupling is left out, which can move the gradients at and beside Te. In our tests it moved some heavy elements' by next to nothing, and Bi's in Bi₂Se₃ by over half.", "The gradient at Pd is what is left of large parts that cancel. In our repeats of gradients over 0.3 × 10²¹ V/m² that passed our other checks, our DFT code's and VASP's sizes differed by over a quarter at 3 of 36 sites of Pd and 12 of 55 of Pt."], "caution": "Some of these results are doubtful; see the notes after them.", "structure": {"cell": {"a": 7.861, "b": 4.562, "c": 6.115, "beta": 90.11}, "sites": [["Ag", "2a", 0, 0, 0], ["Pd", "4i", 0.334, 0, 0.1736], ["Te", "4i", 0.3315, 0, 0.7122]], "relaxed_in": "r²SCAN", "starting_structure": "a calculated one from the Alexandria database"}, "values": {"sites": {"Ag": {"Vzz_1e21_V_per_m2": 5.69, "asymmetry": 0.01}, "Pd": {"Vzz_1e21_V_per_m2": 2.81, "asymmetry": 0.01, "Vzz_axis": "along c (towards a neighbouring Te)", "isotope": "105Pd", "quadrupole_coupling_size_MHz": 44.9, "highest_NQR_line_MHz": 13.5}, "Te": {"Vzz_1e21_V_per_m2": 7.17, "asymmetry": 0.02}}}, "ground_state": {"method": "r²SCAN", "program": "our DFT code", "energy_above_hull_meV_per_atom": 111, "magnetic_order": "none"}, "notes_on_the_results": {"notes": ["By Löwdin's projections, Pd's d orbitals hold 9.37 electrons, and dxy + dx²−y² − (dxz + dyz)/2 − dz² is +0.01, with z along the axis of Vzz. These counts move charge from anions to cations, so they compare only between sites with like neighbours, and to about 0.03 electron. A positive imbalance makes Vzz more positive, but uneven p orbitals, which aren't counted, often outweigh it.", "At Ag and Te, a coarser mesh of k-points may change the gradient by up to a quarter, or by 0.04 × 10²¹ V/m² where it is small.", "The remaining notes are on the crystal's structure and ground state.", "The crystal's structure is within 0.1 Å of space group P-3m1."]}, "run_times": {"this_property": ["Our DFT code, r²SCAN single point with electric field gradients, 2 runs (5 atoms): 11 s (1,728 k-points) and 15 s (3,564 k-points) on 16 vCPUs (AMD EPYC).", "Our DFT code, r²SCAN single point (5 atoms, 847 k-points): 16 s on 4 vCPUs (AMD EPYC).", "Together these used 8.0 vCPU-minutes."]}}